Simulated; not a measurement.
{"series": "Ir(acac)(CO)2* (acac is acetylacetonate, C5H7O2), on the clean faces of conductors", "what_changes": "the face", "about": "These values are gathered from the members' own records, and the series may have further members that aren't given here. A pair of members is compared in the methods that have both. The methods disagree on it if two put it in opposite orders, each by more than any stated margin, and it's otherwise too close to tell if one is within that margin. Signs are counted likewise. A percentage is null where the mean size is within the margin. Agreement between methods doesn't show that they're right.", "quantities": [{"quantity": "the energy of Ir(acac)(CO)2(g) → Ir(acac)(CO)2*, in eV", "methods_and_checks": ["Plane-wave PAW DFT. rev-vdW-DF2 made the structures and vibrations, from starts that learned potentials proposed, and r²SCAN+rVV10, optB88-vdW and RPBE are single points on those structures. optB88-vdW is close kin to rev-vdW-DF2, so their agreement shows little, and RPBE has no dispersion, so it binds large fragments too weakly. A star marks what is adsorbed. Each fragment is alone in its cell on a clean face, where a film that grows is crowded and rough. Energies are electronic, with no zero-point energy unless they say so. Against 9 binding energies of H, O and small molecules on Ru, Rh and Ir, derived from measurements, the mean absolute error was 0.33 eV (29% of the mean size) in rev-vdW-DF2, 0.49 (43%) in r²SCAN+rVV10, 0.33 (29%) in optB88-vdW and 0.29 (25%) in RPBE. In rev-vdW-DF2, all of them were too strong. RPBE's error is mostly that of NH₃ and two alkanes, which it binds too weakly or not at all. In rev-vdW-DF2, 7 differences between them of over 0.2 eV (0.61 on average) were 25% off, and 100% had the right sign. So rev-vdW-DF2 missed our pass mark (0.2 eV and 25%, with differences under 50% off and 85% right in sign). Trends between faces are barely tested. No measured case had a halogen, a precursor or a large ligand, or was on Mo or a compound. In all 26 whole reactions that were checked against tabulated enthalpies (of metal halides, carbonyls and RuO₄), all four methods put the way from the gaseous precursor to the film too far uphill, by a mean 1.6 to 1.9 eV a molecule (47% to 57% of the mean size). Their spread doesn't show this error, and how it's shared among the steps is unknown."], "members": [{"member": "Ir(100)", "rev-vdW-DF2": -3.47, "r²SCAN+rVV10": -4.1, "optB88-vdW": -3.37, "RPBE": -1.04}, {"member": "Ir(111)", "rev-vdW-DF2": -2.99, "r²SCAN+rVV10": -3.57, "optB88-vdW": -3.0, "RPBE": -0.96}, {"member": "Ir(211)", "rev-vdW-DF2": -4.36, "r²SCAN+rVV10": -5.1, "optB88-vdW": -4.24, "RPBE": -1.97}, {"member": "IrAl(110)", "rev-vdW-DF2": -2.72, "r²SCAN+rVV10": -3.15, "optB88-vdW": -2.68, "RPBE": -0.92}, {"member": "IrSi(011)", "rev-vdW-DF2": -2.76, "r²SCAN+rVV10": -3.34, "optB88-vdW": -2.64, "RPBE": -0.68}], "agreement": {"margin": 0.05, "all methods but RPBE": {"on_each_member's_sign": {"agree": 5, "disagree": 0}, "on_each_pair's_order": {"agree": 9, "disagree": 0, "too_close_to_tell": 1}}, "all methods": {"on_each_member's_sign": {"agree": 5, "disagree": 0}, "on_each_pair's_order": {"agree": 8, "disagree": 1, "too_close_to_tell": 1}}, "r²SCAN+rVV10 against rev-vdW-DF2": {"on_each_member's_sign": {"agree": 5, "disagree": 0}, "on_each_pair's_order": {"agree": 9, "disagree": 0, "too_close_to_tell": 1}, "mean_difference": -0.592, "mean_absolute_difference_as_percent_of_the_mean_size": 18.2, "mean_absolute_difference_in_changes_between_members_as_percent_of_their_mean_size": 16.8}, "optB88-vdW against rev-vdW-DF2": {"on_each_member's_sign": {"agree": 5, "disagree": 0}, "on_each_pair's_order": {"agree": 9, "disagree": 0, "too_close_to_tell": 1}, "mean_difference": 0.074, "mean_absolute_difference_as_percent_of_the_mean_size": 2.4, "mean_absolute_difference_in_changes_between_members_as_percent_of_their_mean_size": 8.5}, "RPBE against rev-vdW-DF2": {"on_each_member's_sign": {"agree": 5, "disagree": 0}, "on_each_pair's_order": {"agree": 8, "disagree": 0, "too_close_to_tell": 2}, "mean_difference": 2.15, "mean_absolute_difference_as_percent_of_the_mean_size": 65.8, "mean_absolute_difference_in_changes_between_members_as_percent_of_their_mean_size": 40.6}}}]}